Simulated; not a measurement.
{"formula": "CuMoTeO6", "space_group": "P-42_1m", "property": "refractive index and optical absorption", "method": {"name": "r²SCAN+rVV10 by independent particles, moved to HSE06's gap, without excitons, local fields, phonons or spin–orbit coupling", "program": "dft", "known_error": "We have no test on magnets, and in our tests on 54 other crystals with direct gaps over 1.2 eV, it missed the refractive index measured below the gap by 3% on average."}, "notes": ["The onsets share the error of HSE06's gap. In our tests on nine magnetic oxides of copper, HSE06's gap was always wider than the measured one, by 1.4 eV on average.", "The remaining notes are on the crystal's structure and ground state.", "r²SCAN binds monovalent Cu in oxides too weakly against divalent Cu and the metal, by about 0.1 eV for each Cu atom in our test against measurement. So it makes Cu₂O unstable against CuO and Cu, though the real one is stable.", "Without a U, the gap in r²SCAN+rVV10 of a compound with moments on an open d shell can be several times too narrow.", "r²SCAN+rVV10 can choose the wrong magnetic order, or give one to a crystal that really has none."], "caution": "Some of these results are doubtful; see the notes after them.", "values": {"refractive_index_at_long_wavelengths": 2.22, "electronic_permittivity": 4.94, "refractive_index_at_589_nm": 2.35, "refractive_index_at_589_nm_by_polarisation": {"across c": 2.45, "along c": 2.12}, "birefringence_at_long_wavelengths": 0.236, "birefringence_at_589_nm": 0.324, "abbe_number": 8.6, "onset_of_direct_absorption_at_1_per_μm_eV": 2.87, "onset_above_band_gap_eV": 0.04, "onset_of_direct_absorption_at_10_per_μm_eV": 2.9, "direct_absorption_at_589_nm_per_μm": 0, "efficiency_of_an_ideal_solar_cell_0.5_μm_thick_by_direct_absorption_percent": 6.1}, "structure": {"cell": {"a": 5.132, "c": 8.762}, "sites": [["Cu", "2a", 0, 0, 0], ["Mo", "2c", 0, 0.5, 0.3166], ["Te", "2c", 0, 0.5, 0.7584], ["O", "4e", 0.191, 0.691, 0.4317], ["O", "4e", 0.2827, 0.7827, 0.792], ["O", "4e", 0.3032, 0.8032, 0.0948]], "relaxed_in": "r²SCAN+rVV10", "starting_structure": "a calculated one from the Open Quantum Materials Database"}, "ground_state": {"method": "r²SCAN+rVV10", "program": "dft", "energy_above_hull_meV_per_atom": 64, "magnetic_order": "ferromagnetic", "kind_of_order_is_decided_in_this_method": false}, "notes_on_the_results": {"notes": ["Every transition is moved up by 2.10 eV, which makes the least direct gap 2.87 eV, as in HSE06. The band gap in HSE06 is 2.82 eV, and without phonons nothing is absorbed between the two.", "The transition across r²SCAN+rVV10's least direct gap, at M, is weak: its Kane energy 2|p|²/m is 0.11 eV, as a mean over polarisations (0.16 across c and 0.00 along c). Several states lie at each end, and the Kane energy is summed over those at one end. No transition at that point up to 3.0 eV higher has a mean Kane energy of 1 eV. But absorption is strong just above that gap, so the transition across the least direct gap doesn't describe the edge.", "Some polarisation reaches 1 per μm at 2.87 eV, and at 3.26 eV all of them do, a spread of 0.39 eV. By axis, it is first reached at 2.87 eV across c and 3.26 eV along c.", "Up to 10 eV, the mean ε₂, smoothed by 0.1 eV, has peaks of 3.4 at 3.0 eV, 5.5 at 5.7 eV and 6.2 at 7.6 eV.", "Sunlight (AM1.5G) offers 2.9 mA/cm² above the band gap of 2.82 eV, of which a film 500 nm thick on a mirror, with no reflection at its front, absorbs 2.6. With only the radiative loss of a perfect absorber with that gap, a film's efficiency would be 6.1%. That is as uncertain as the absorption near the edge.", "The shift exceeds the gap that it corrects, so the strength of the absorption near the edge is uncertain. Where that absorption is strong, the index is uncertain too, even at long wavelengths. In a magnet one shift for all transitions is crude, and those within an ion's own shell, which colour many such crystals, are missing. Local fields would lower the index and the absorption most for light polarised perpendicular to its layers. In our tests on four layered semiconductors, that index less the one within the layers was 0.2 to 0.6 too high, so a large birefringence may be half the real one, and a small one many times too small or of the wrong sign. If p, d or f levels of Te form a band edge, spin–orbit coupling mixes them, which can brighten a weak or forbidden transition, though not one that parity forbids, and can shrink the spread between polarisations.", "The remaining notes are on the crystal's structure and ground state.", "The magnetic order is undecided, since the lowest states are too close to rank with confidence."]}, "run_times": {"this_property": ["HSE06 single point with band energies (18 atoms, 32 k-points, bands at 1 k-point, spin-polarised): 45 s on 16 vCPUs (AMD EPYC).", "r²SCAN+rVV10 single point with independent-particle optics (18 atoms, 200 k-points, 100-point k-mesh for the optics, 148 bands, k·p interpolation between the k-points, spin-polarised): 44 s on 16 vCPUs (AMD EPYC).", "r²SCAN+rVV10 single point with independent-particle optics (18 atoms, 200 k-points, 1 k-point for the optics, 34 empty bands, spin-polarised): 45 s on 16 vCPUs (AMD EPYC).", "Together these used 36 vCPU-minutes."]}}